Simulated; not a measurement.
{"formula": "Na3Eu3Bi2Sb", "space_group": "P-62m", "property": "Bader charges", "method": {"name": "r²SCAN+rVV10, with Bader's analysis of the density", "program": "our DFT code", "known_error": "In our tests on over 100 crystals, our DFT code's and VASP's mean charges of an element differed by 0.01 e in the median, and by about 0.3 e at most, in perchlorates, where our DFT code's match a calculation with all the electrons."}, "notes": ["A Bader charge is not an oxidation state: in a salt it's usually smaller, and in an alloy it also counts how the atoms share the space.", "Our own script averages the atoms' charges, and gives any maximum of the density on a bond between two like atoms of a non-metal or metalloid to those atoms.", "The values leave out spin–orbit coupling.", "The remaining notes are on the crystal's structure and ground state.", "r²SCAN can make the volume of a compound of divalent Eu 5% too small.", "r²SCAN puts europium's filled 4f states too high, so the real gap may be much wider than r²SCAN's.", "The ground state's two gaps alone don't show whether spin–orbit coupling has inverted the bands.", "With spin–orbit coupling a gap in r²SCAN+rVV10 is usually too narrow, unless the bands are inverted, so it needn't be nearer the real one than the gap without.", "r²SCAN+rVV10 can choose the wrong magnetic order, or give one to a crystal that really has none."], "structure": {"cell": {"a": 8.167, "c": 4.85}, "sites": [["Na", "3f", 0.2392, 0, 0], ["Eu", "3g", 0.5858, 0, 0.5], ["Bi", "2c", "1/3", "2/3", 0], ["Sb", "1b", 0, 0, 0.5]], "relaxed_in": "r²SCAN+rVV10", "starting_structure": "a calculated one from the Open Quantum Materials Database"}, "values": {"mean_charges_e": {"Na": 0.77, "Eu": 1.24, "Bi": -1.96, "Sb": -2.1}, "mean_basin_volumes_Å3": {"Na": 10.2, "Eu": 25.8, "Bi": 56.0, "Sb": 59.9}}, "ground_state": {"method": "r²SCAN+rVV10", "program": "our DFT code", "energy_above_hull_meV_per_atom": 2, "magnetic_order": "antiferromagnetic"}, "run_times": {"this_property": ["Our DFT code, r²SCAN+rVV10 single point with Bader charges (18 atoms, 180 k-points, spin-polarised): 50 s on 16 vCPUs (AMD EPYC)."]}}